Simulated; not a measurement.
{"formula": "Au2AgAl", "space_group": "P4/mmm", "property": "Mössbauer parameters", "of": {"nucleus": "197Au"}, "method": {"name": "r²SCAN", "program": "dft", "known_error": "Those of linear gold(I) were 11 to 38% too small, and those of square-planar gold(III) up to 1.9 mm/s off, most of all where the measured one is near zero."}, "notes": ["Spin–orbit coupling is left out, which can move the gradients at and beside Au. In our tests it moved some heavy elements' by next to nothing, and Bi's in Bi₂Se₃ by over half."], "caution": "Some of these results are doubtful; see the notes after them.", "values": {"sites": {"Au": {"isomer_shift_mm_per_s": null, "quadrupole_splitting_mm_per_s": 0.03}}}, "structure": {"cell": {"a": 3.107, "c": 6.908}, "sites": [["Au", "2g", 0, 0, 0.2786], ["Ag", "1c", 0.5, 0.5, 0], ["Al", "1d", 0.5, 0.5, 0.5]], "relaxed_in": "r²SCAN", "starting_structure": "a calculated one from the Alexandria database"}, "ground_state": {"method": "r²SCAN", "program": "dft", "energy_above_hull_meV_per_atom": 13, "magnetic_order": "none"}, "notes_on_the_results": {"notes": ["The parameters are for atoms at rest. Velocities are for the γ ray of 77.3 keV. The splitting has the sign of eQVzz, for the ground level's tabulated quadrupole moment Q of +547 mb (Stone, IAEA, INDC(NDS)-0833, 2021).", "At Au the isomer shift comes out as +2.44 mm/s.", "At Au, a coarser mesh of k-points changes the quadrupole splitting by 0.03 mm/s.", "So its gradient, in 10²¹ V/m², isn't given as a value: Vzz = +0.25 along c and η = 0.", "By Löwdin's projections in the DFT code, Au's d orbitals hold 9.67 electrons, and dxy + dx²−y² − (dxz + dyz)/2 − dz² is −0.01, with z along the axis of Vzz. These counts move charge from anions to cations, so they compare only between sites with like neighbours, and to about 0.03 electron. A positive imbalance makes Vzz more positive, but uneven p orbitals, which aren't counted, often outweigh it.", "The isomer shift is against a source in Pt, from the density at the nucleus by a straight line that is fitted to the measured shifts of 12 sites. It misses those by nearly a fifth of their range, so the shift isn't given as a value.", "The remaining notes are on the crystal's structure and ground state.", "Learned potentials relaxed some other structures of this formula and put them higher, and DFT didn't calculate them, so one may still be lower."]}, "run_times": {"this_property": ["r²SCAN single point with electric field gradients (4 atoms, 14,872 k-points): 96 s on 4 vCPUs (Intel Xeon).", "r²SCAN single point with electric field gradients on a coarser k-mesh as a check (4 atoms, 5,776 k-points): 49 s on 4 vCPUs (Intel Xeon).", "r²SCAN single point (4 atoms, 3,150 k-points): 13 s on 4 vCPUs (AMD EPYC).", "Together these used 11 vCPU-minutes."]}}